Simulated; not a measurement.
{"formula": "Bi2O2Se", "space_group": "I4/mmm", "property": "refractive index and optical absorption", "method": {"name": "r²SCAN with spin–orbit coupling, by independent particles, with the shift that would give HSE06's gap without the coupling, and without excitons, local fields or phonons", "program": "dft", "known_error": "In our tests it missed 15 measured gaps of compounds of Tl, Pb or Bi by 0.4 eV on average, mostly too low, and eight refractive indices were 4% too high."}, "notes": ["Each transition is smeared by 0.1 eV, which limits how well an onset is placed.", "The remaining notes are on the crystal's structure and ground state.", "Without spin–orbit coupling, the gap in r²SCAN of a compound of Pb, Bi or Po can be far wider than the real one, as it is in PbTe and Bi₂Te₃.", "With spin–orbit coupling a gap in r²SCAN is usually too narrow, so it needn't be nearer the real one than the gap without."], "caution": "Some of these results are doubtful; see the notes after them.", "structure": {"cell": {"a": 3.893, "c": 12.287}, "sites": [["Bi", "4e", 0, 0, 0.3524], ["O", "4d", 0, 0.5, 0.25], ["Se", "2a", 0, 0, 0]], "relaxed_in": "r²SCAN", "starting_structure": "a calculated one from the Materials Project"}, "values": {"refractive_index_at_long_wavelengths": 3.41, "electronic_permittivity": 11.6, "refractive_index_at_589_nm": 4.29, "refractive_index_at_589_nm_by_polarisation": {"across c": 4.55, "along c": 3.77}, "birefringence_at_long_wavelengths": 0.419, "birefringence_at_589_nm": 0.775, "abbe_number": null, "onset_of_direct_absorption_at_1_per_μm_eV": 1.65, "onset_above_band_gap_eV": 0.81, "onset_of_direct_absorption_at_10_per_μm_eV": 1.94, "direct_absorption_at_589_nm_per_μm": 16, "efficiency_of_an_ideal_solar_cell_0.5_μm_thick_by_direct_absorption_percent": 11.7}, "measured": ["Measured: electronic permittivity 13.3 (single crystal, in the basal plane, infrared reflectivity fit)."], "ground_state": {"method": "r²SCAN", "program": "dft", "energy_above_hull_meV_per_atom": 0, "magnetic_order": "none"}, "notes_on_the_results": {"notes": ["Every transition is moved up by 0.34 eV, which without the coupling would make the least direct gap 2.13 eV, as in HSE06. The coupling narrows r²SCAN's least direct gap by 0.49 eV, to 1.29 eV, which the shift makes 1.63 eV. It narrows r²SCAN's band gap by 0.25 eV, and the same change turns the 1.10 eV in HSE06 into 0.84 eV.", "Some polarisation reaches 1 per μm at 1.64 eV, and at 1.92 eV all of them do, a spread of 0.28 eV. By axis, it is first reached at 1.64 eV across c and 1.92 eV along c.", "Up to 9 eV, the mean ε₂, smoothed, has peaks of 15 at 2.8 eV, 16 at 3.5 eV and 11 at 5.3 eV.", "Light of 589 nm lies above the direct gap, so the index there is the real part of a complex one, which we haven't tested and which can change fast with the wavelength. The mean index rises by 0.0391 from 656 to 486 nm, for an Abbe number of 84.0, which doesn't count, since the crystal absorbs at or near those wavelengths.", "Sunlight (AM1.5G) offers 52.4 mA/cm² above the band gap of 0.84 eV, of which a film 500 nm thick on a mirror, with no reflection at its front, absorbs 23.7. With only the radiative loss of a perfect absorber with that gap, a film's efficiency would be 11.7%. That counts only direct absorption. With so indirect a gap a real film also absorbs with a phonon's help, as silicon does, and could be far more efficient.", "Without the coupling, by the same functional and shift, absorption would reach 1 per μm at 2.15 eV, which is 1.05 eV above its band gap of 1.10 eV; the spread between polarisations would be 0.23 eV; the index at 589 nm would be 3.83; a film's efficiency would be 8.1%."]}, "run_times": {"this_property": ["r²SCAN single point, 2 runs (5 atoms): 3 s (100 k-points) and 6 s (400 k-points) on 4 vCPUs.", "HSE06 single point with band energies (5 atoms, 147 k-points, bands at 4 k-points): 20 s on 16 vCPUs (AMD EPYC).", "r²SCAN+SOC single point with band energies (5 atoms, 147 k-points, with a search for the band edges): 25 s on 16 vCPUs (AMD EPYC).", "r²SCAN+SOC single point with independent-particle optics (5 atoms, 486 k-points, 13,122-point k-mesh for the optics, 38 empty bands): 5.4 min on 16 vCPUs (AMD EPYC).", "r²SCAN single point with independent-particle optics (5 atoms, 486 k-points, 13,122-point k-mesh for the optics, 19 empty bands): 24 s on 16 vCPUs (AMD EPYC).", "r²SCAN single point with independent-particle optics (5 atoms, 400 k-points, 19 empty bands): 1.8 min on 4 vCPUs (Intel Xeon).", "Together these used 1.9 vCPU-hours."]}}